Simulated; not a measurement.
{"material": "amorphous Al₃₉Sr₂₆Hf₂₃Sc₁₂ oxide", "family": "amorphous high-κ oxides", "design": {"base": "Al", "second": "Hf", "second_percent": 23, "third": "Sc", "third_percent": 12, "fourth": "Sr", "fourth_percent": 26, "nitrogen": 0}, "nominal_atomic_percent": {"Al": 15.69, "Hf": 9.26, "O": 59.76, "Sc": 4.83, "Sr": 10.46}, "method": "One cell of this glass, which learned potentials quenched from the melt and DFT then relaxed. One cell's values scatter about the glass's. Springs kept the hot anions from pairing. So fast a quench leaves more disorder than a real glass has, and the composition may really crystallise or unmix. VASP then calculated the cells in r²SCAN+rVV10 at one k-point, without spin. A cell counts as relaxed if no force is over 0.15 eV/Å. A learned potential proposes how the ions follow a strain or a field, and directions in which it slides are pinned. That can leave one cell's modulus a fifth too high. The moduli are Voigt's averages, an upper bound. Neighbours are counted within 1.32 times the cation's usual distance to its three nearest anions, and their means are over the cations. The mean bond length averages each kind of bond's median. The formation energy is from the elements' crystals and molecules, whose runs had their own cutoff and k-meshes, with no correction. The electrons' responses are plain r²SCAN's. The spectrum is of independent electrons on a finer mesh, with the empty bands raised by HSE06's shift. Tauc's line is fitted where α is 30,000 to 200,000 per cm, and no gap is given where it ends well below the cells' lowest transitions. The index is at 633 nm, from ε∞ in a finite field, with that spectrum's dispersion.", "check_against_measurements": {"summary": "Against measurements on dense films and bulk glasses of oxides and oxynitrides, this method's mean error, and its root-mean-square error in a change, were: density 1% low and 5% (45 cases); Young's modulus 18% low and 21% (29 cases); index 1% high and 3% (34 cases); dielectric constant κ 3% low and 37% (76 cases); Tauc gap 13% low and 23% (31 cases, and 1 with no value). Over amorphous materials of all sorts, they were 1% high and 2% for 50 bond lengths, and 1% high and 13% for 53 coordination numbers. No formation energy or thermal conductivity was compared.", "properties": {"density": {"bar": "met", "least_change_taken_as_resolved": "12%"}, "Young's modulus": {"bar": "missed, with an error in a change of 21% (23% among films), against a bar of 11% and 64% for predicting no change", "least_change_taken_as_resolved": "26%"}, "refractive index": {"bar": "missed, with an error in a change of 4.1% among films, against a bar of 3.5% and 19% for predicting no change", "least_change_taken_as_resolved": "7%"}, "dielectric constant κ": {"bar": "missed, with an error in a change of 37% (45% among films), against a bar of 15% and 90% for predicting no change", "least_change_taken_as_resolved": "57%"}, "Tauc gap": {"bar": "missed, with an error in a change of 23%, against a bar of 9% and 39% for predicting no change", "least_change_taken_as_resolved": "26%"}, "mean bond length": {"bar": "missed, with an error in a change of 2.7% among films, against a bar of 2% and 22% for predicting no change", "least_change_taken_as_resolved": "4%"}, "mean coordination number": {"bar": "missed, with an error in a change of 13% (15% among films), against a bar of 10% and 69% for predicting no change", "least_change_taken_as_resolved": "17%"}}}, "atoms_in_the_cell": {"Al": 16, "Hf": 9, "O": 59, "Sc": 4, "Sr": 11}, "density_g_per_cm3": 5.127, "youngs_modulus_gpa": 99.219, "mean_coordination": 5.375, "mean_bond_length_angstrom": 2.169, "formation_energy_ev_per_atom": -3.428, "static_dielectric_constant": 12.202, "refractive_index": 1.827, "tauc_gap_ev": 5.497, "bulk_modulus_gpa": 88.056, "shear_modulus_gpa": 37.806, "electronic_dielectric_constant": 3.261, "hse06_gap_between_levels_at_gamma_ev": 5.032, "failures": [], "structure_from_the_learned_potential": {"cubic_cell_side_angstrom": 11.031, "positions_angstrom": {"Al": [[5.793, 1.959, 2.0], [2.209, 7.539, 3.124], [4.564, 10.1, 9.464], [0.239, 10.101, 3.509], [4.708, 8.454, 4.499], [2.986, 1.597, 8.375], [0.905, 4.74, 4.372], [3.467, 3.223, 3.544], [8.829, 2.477, 3.112], [3.549, 6.0, 5.165], [9.701, 0.119, 0.657], [1.898, 10.853, 10.723], [4.555, 1.06, 5.705], [5.893, 9.829, 7.306], [5.638, 6.649, 2.813], [0.781, 5.699, 0.494]], "Hf": [[3.285, 10.923, 2.838], [10.394, 1.874, 9.087], [3.413, 7.784, 0.431], [9.631, 8.272, 1.229], [0.789, 7.976, 9.176], [7.266, 6.65, 7.242], [9.605, 4.126, 5.958], [8.859, 5.866, 2.71], [6.297, 3.855, 4.726]], "O": [[3.246, 0.276, 9.544], [0.352, 6.012, 9.751], [3.186, 0.827, 6.809], [8.837, 1.118, 10.318], [7.818, 7.224, 1.407], [5.281, 2.674, 6.16], [5.179, 0.356, 2.26], [6.145, 10.672, 8.878], [5.605, 6.024, 8.416], [10.304, 10.347, 4.936], [8.904, 5.996, 6.28], [1.407, 0.391, 3.488], [8.486, 9.839, 0.529], [10.259, 3.338, 10.518], [3.209, 6.558, 9.899], [2.527, 0.609, 1.087], [7.735, 4.188, 10.024], [9.967, 3.781, 7.969], [0.671, 4.032, 5.966], [6.204, 5.308, 6.09], [4.264, 4.506, 4.432], [1.742, 3.491, 3.48], [3.387, 5.282, 6.844], [10.651, 9.986, 1.845], [0.22, 0.454, 10.571], [3.959, 6.997, 3.599], [7.161, 8.643, 7.062], [1.279, 2.021, 8.373], [3.929, 9.995, 4.633], [1.899, 7.369, 7.575], [1.765, 6.886, 1.489], [6.477, 2.23, 0.432], [7.834, 3.244, 5.854], [1.73, 4.258, 0.461], [1.249, 8.706, 4.023], [6.135, 8.201, 3.549], [3.193, 8.968, 2.155], [4.875, 9.009, 10.773], [4.335, 9.162, 7.957], [10.306, 8.36, 10.415], [9.635, 7.671, 3.217], [10.17, 6.066, 1.102], [4.911, 6.518, 1.198], [6.819, 5.411, 3.336], [5.954, 0.03, 6.091], [3.987, 3.028, 8.767], [8.819, 3.905, 2.098], [4.275, 7.529, 5.942], [3.71, 1.61, 4.229], [9.841, 2.428, 4.525], [7.026, 2.296, 3.371], [10.92, 9.039, 7.807], [9.391, 1.405, 1.847], [10.232, 5.149, 4.127], [8.356, 6.68, 8.893], [9.219, 0.996, 7.752], [4.488, 3.141, 2.141], [2.049, 9.104, 10.376], [1.858, 6.193, 4.461]], "Sc": [[8.411, 2.864, 0.377], [3.821, 7.099, 7.975], [9.497, 5.02, 9.495], [4.926, 4.275, 7.399]], "Sr": [[6.679, 6.311, 10.569], [0.801, 2.336, 1.514], [2.236, 9.488, 6.358], [0.985, 1.637, 5.452], [10.436, 7.847, 5.496], [6.42, 9.532, 1.556], [6.891, 1.889, 8.916], [3.985, 4.2, 0.058], [8.384, 0.605, 5.57], [8.819, 9.649, 8.958], [1.531, 4.55, 8.211]]}}, "structure_relaxed_by_dft": {"cubic_cell_side_angstrom": 11.015, "positions_angstrom": {"Al": [[5.784, 1.946, 1.996], [2.228, 7.522, 3.114], [4.551, 10.094, 9.456], [0.237, 10.067, 3.499], [4.722, 8.44, 4.499], [2.974, 1.596, 8.373], [0.905, 4.741, 4.38], [3.453, 3.218, 3.541], [8.819, 2.448, 3.117], [3.56, 5.992, 5.158], [9.692, 0.11, 0.64], [1.89, 10.842, 10.715], [4.539, 1.073, 5.702], [5.869, 9.826, 7.291], [5.673, 6.66, 2.797], [0.781, 5.688, 0.484]], "Hf": [[3.269, 10.897, 2.853], [10.367, 1.89, 9.067], [3.414, 7.765, 0.426], [9.61, 8.253, 1.231], [0.798, 7.979, 9.164], [7.244, 6.654, 7.207], [9.587, 4.106, 5.96], [8.844, 5.841, 2.704], [6.28, 3.831, 4.71]], "O": [[3.236, 0.287, 9.548], [0.359, 6.016, 9.733], [3.176, 0.831, 6.808], [8.821, 1.12, 10.291], [7.786, 7.206, 1.438], [5.271, 2.668, 6.166], [5.157, 0.35, 2.265], [6.126, 10.669, 8.859], [5.605, 6.027, 8.392], [10.263, 10.281, 4.914], [8.884, 5.98, 6.262], [1.397, 0.379, 3.515], [8.472, 9.813, 0.51], [10.23, 3.348, 10.519], [3.198, 6.538, 9.873], [2.504, 0.608, 1.105], [7.708, 4.217, 10.043], [9.935, 3.784, 7.978], [0.672, 4.04, 5.977], [6.207, 5.283, 6.076], [4.252, 4.483, 4.452], [1.729, 3.485, 3.484], [3.384, 5.286, 6.838], [10.638, 9.968, 1.831], [0.212, 0.45, 10.544], [3.986, 6.981, 3.596], [7.144, 8.648, 7.038], [1.268, 2.023, 8.368], [3.911, 9.963, 4.634], [1.893, 7.362, 7.547], [1.757, 6.874, 1.475], [6.454, 2.207, 0.42], [7.815, 3.234, 5.841], [1.739, 4.25, 0.442], [1.264, 8.688, 4.013], [6.16, 8.211, 3.555], [3.205, 8.939, 2.147], [4.884, 8.979, 10.74], [4.312, 9.162, 7.944], [10.312, 8.355, 10.406], [9.667, 7.635, 3.198], [10.133, 6.039, 1.064], [4.911, 6.515, 1.196], [6.817, 5.398, 3.339], [5.933, 0.04, 6.078], [3.967, 3.031, 8.748], [8.816, 3.882, 2.116], [4.325, 7.502, 5.941], [3.698, 1.607, 4.226], [9.829, 2.41, 4.532], [7.017, 2.263, 3.362], [10.914, 9.053, 7.799], [9.373, 1.389, 1.836], [10.212, 5.134, 4.131], [8.346, 6.699, 8.86], [9.204, 1.007, 7.715], [4.498, 3.141, 2.156], [2.063, 9.097, 10.364], [1.873, 6.187, 4.45]], "Sc": [[8.383, 2.856, 0.383], [3.815, 7.098, 7.955], [9.475, 5.038, 9.51], [4.923, 4.282, 7.391]], "Sr": [[6.658, 6.369, 10.528], [0.78, 2.348, 1.515], [2.198, 9.497, 6.344], [0.981, 1.643, 5.464], [10.419, 7.818, 5.487], [6.407, 9.536, 1.547], [6.886, 1.898, 8.86], [4.013, 4.177, 0.062], [8.356, 0.551, 5.542], [8.81, 9.638, 8.934], [1.55, 4.549, 8.223]]}}, "run_times": ["melt and quench on the learned potential PET-MAD-S 1.6 (with VASP's single points, to correct its pressure), 6 runs (97 to 99 atoms): 5,646 to 6,748 s each on 4 vCPUs (AMD EPYC).", "r²SCAN+rVV10 relaxation in VASP, 6 runs (97 to 99 atoms): 391 to 1,497 s each on 16 vCPUs (AMD EPYC, Intel Xeon).", "r²SCAN response to a field in VASP, 4 runs (97 to 99 atoms): 1,035 to 1,874 s each on 16 vCPUs (AMD EPYC, Intel Xeon).", "r²SCAN+rVV10 force constants in VASP, 4 runs (97 to 99 atoms): 534 to 1,041 s each on 16 vCPUs (AMD EPYC, Intel Xeon).", "r²SCAN+rVV10 elastic constants in VASP, 5 runs (97 to 99 atoms): 1,187 to 2,754 s each on 16 vCPUs (AMD EPYC, Intel Xeon).", "HSE06 levels in VASP, 4 runs (97 to 99 atoms): 133 to 271 s each on 16 vCPUs (AMD EPYC, Intel Xeon).", "r²SCAN optical spectrum in VASP, 4 runs (97 to 99 atoms): 761 to 1,243 s each on 16 vCPUs (AMD EPYC).", "r²SCAN+rVV10 elastic constants in VASP, with no result: 1,910 s on 16 vCPUs (Intel Xeon)."]}